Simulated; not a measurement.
{"formula": "LaBiO3", "space_group": "P2_1/c", "property": "band gap", "method": {"name": "HSE06, without phonons or spin–orbit coupling, but for the values that name the coupling", "program": "dft", "known_error": "In our tests on 56 compounds of Tl, Pb or Bi, HSE06 without spin–orbit coupling missed the measured gap by 0.5 eV on average, and was usually too wide."}, "notes": ["The change that spin–orbit coupling makes to the gap is from HSE06 made self-consistent with it.", "In our tests on 16 gaps under 4 eV, HSE06 with the coupling was 0.2 eV narrower than measured on average, and it can be 1 eV narrower in an ionic crystal."], "caution": "The crystal's structure or ground state is in some doubt; see the notes after the results.", "structure": {"cell": {"a": 7.193, "b": 6.224, "c": 7.78, "beta": 100.84}, "sites": [["La", "4e", 0.144, 0.1989, 0.1582], ["Bi", "4e", 0.4033, 0.7362, 0.0553], ["O", "4e", 0.0346, 0.6489, 0.6513], ["O", "4e", 0.3197, 0.1213, 0.4552], ["O", "4e", 0.5188, 0.0578, 0.187]], "relaxed_in": "r²SCAN", "starting_structure": "a calculated one from the Alexandria database"}, "values": {"band_gap_eV": 2.93, "gap_type": "direct", "valence_top_at": "Γ", "conduction_bottom_at": "Γ", "least_direct_gap_eV": 2.93, "band_gap_with_spin_orbit_eV": 2.65, "least_direct_gap_with_spin_orbit_eV": 2.65}, "ground_state": {"method": "r²SCAN", "program": "dft", "energy_above_hull_meV_per_atom": 130, "band_gap_eV": 2.35, "band_gap_with_spin_orbit_eV": 2.07, "magnetic_order": "none"}, "notes_on_the_results": {"notes": ["The remaining notes are on the crystal's structure and ground state.", "Another structure of this formula, one built by analogy with a form of LaAsO₃, in space group P2_1/m, lies 52 meV per atom below the crystal."]}, "run_times": {"this_property": ["HSE06 single point with band energies (20 atoms, 36 k-points, bands at 6 k-points): 32 s on 16 vCPUs (AMD EPYC).", "HSE06 single point (20 atoms, 18 k-points): 19 s on 16 vCPUs (AMD EPYC).", "HSE06+SOC single point (20 atoms, 18 k-points): 2.3 min on 16 vCPUs (AMD EPYC).", "Together these used 50 vCPU-minutes."]}}